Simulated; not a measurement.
{"formula": "PbWO4", "space_group": "I4_1/a", "property": "relaxed structure and ground state", "method": {"name": "optB86b-vdW", "program": "VASP 6.6.1", "in_general": "The crystal is relaxed with density functional theory in VASP, a plane-wave PAW code, using optB86b-vdW, a nonlocal van der Waals functional, with spin. DFT starts from a learned potential's guess (PET-MAD or PET-OMat) where that lies near the starting structure, and from the starting structure too where the guess goes far. A few collinear magnetic orders are tried wherever a moment survives, and the relaxation keeps the starting symmetry unless such an order lowers it. All this is at 0 K, for perfectly ordered crystals, without zero-point energy, spin–orbit coupling or a Hubbard U. VASP gives the energies, forces and stresses, and our own optimiser moves the atoms and the cell, with the stress corrected for the finite cutoff.", "caveats": ["Spin–orbit coupling, which is left out, may narrow this gap. In our tests on 186 insulators with lead, pooled over methods from PBE and r²SCAN to hybrids and G₀W₀, it took 0.3 eV off the gap in the median, and up to 1.4."]}, "values": {"volume_Å3_per_atom": 15.11, "density_g_per_cm3": 8.34, "formation_energy_eV_per_atom": -2.053, "band_gap_eV": 3.24, "least_direct_gap_eV": 3.35, "magnetic_order": "none"}, "structure": {"origin_choice": 2, "cell": {"a": 5.483, "c": 12.06}, "sites": [["Pb", "4a", 0, 0.25, 0.125], ["W", "4b", 0, 0.25, 0.625], ["O", "16f", 0.1429, 0.0171, 0.7076]], "relaxed_in": "optB86b-vdW", "starting_structure": "a measured one from the Crystallography Open Database", "before_relaxation": {"space_group": "I4_1/a", "origin_choice": 2, "cell": {"a": 5.432, "c": 12.048}, "sites": [["Pb", "4a", 0, 0.25, 0.125], ["W", "4b", 0, 0.25, 0.625], ["O", "16f", 0.1416, 0.0158, 0.7092]]}}, "measured": ["Measured at 290 K: a = 5.432 Å and c = 12.048 Å (Chipaux et al., Journal of Alloys and Compounds, 2001; COD 9009813). The relaxed volume is 2.0% larger. In the measured cell, the relaxed fractional coordinates put every atom within 0.03 Å of its measured place."], "notes_on_the_results": {"notes": ["Relaxed PbWO₄: space group I4_1/a, 12 atoms in the primitive cell, 15.11 Å³ per atom, 8.34 g/cm³", "Neighbours: Pb has 8 O (4 at 2.61 and 4 at 2.64 Å) [PbO₈ triangular dodecahedron]. W has 4 O at 1.80 Å [WO₄ tetrahedron]. O has 1 W at 1.80 Å and 2 Pb at 2.61 and 2.64 Å. The shortest Pb–W distance is 3.88 Å.", "Formation energy: −2.053 eV per atom, from fcc Pb (space group Fm-3m), bcc W (space group Im-3m) and O₂ molecules.", "Magnetism: no moments survive from a start with parallel spins.", "Band gap (optB86b-vdW): 3.24 eV, indirect, from a point near k = (0.33, 0.39, 0) to a point near k = (0.48, 0.02, 0). The least direct gap is 3.35 eV, at a point near k = (0.46, 0.01, 0). Spin–orbit coupling, which is left out, may narrow this gap. In our tests on 186 insulators with lead, pooled over methods from PBE and r²SCAN to hybrids and G₀W₀, it took 0.3 eV off the gap in the median, and up to 1.4. Here k is in the reciprocal axes of the conventional cell."]}, "run_times": {"this_calculation": ["VASP, optB86b-vdW single point (12 atoms, 32 k-points, spin-polarised, light settings): 54 s on 16 vCPUs (Intel Xeon).", "The learned potential PET-OMat, finite-difference Hessian to precondition DFT's relaxation, 2 runs (12 atoms): 9 to 11 s each on 4 vCPUs (AMD EPYC).", "VASP, optB86b-vdW relaxation, 2 runs (12 atoms): 2.1 min (32 k-points, 4 steps) and 4.3 min (128 k-points, 3 steps) on 16 vCPUs (AMD EPYC).", "VASP, optB86b-vdW single point with band energies (12 atoms, 75 k-points, bands at 86 k-points): 2.3 min on 16 vCPUs (AMD EPYC).", "Together these used 2.6 vCPU-hours."]}}